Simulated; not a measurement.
{"formula": "CuC2N3", "space_group": "Cmcm", "property": "surface energy and band edges", "of": {"face": "(1 1 0)", "termination": "N, with 2 C at 0.29 Å beneath it as cut"}, "method": {"name": "r²SCAN+rVV10 on a slab, with HSE06 for the band edges that are marked so", "program": "dft", "known_error": "In our tests on ten faces, ionisation energies were on average 0.4 eV off in HSE06 and 0.8 in r²SCAN, and up to 1.1 and 1.7 too low (MgO), and seven faces' affinities 0.3 and 0.4 eV off on average, and up to 0.9 and 1.2; the surface energy is untested."}, "notes": ["Layers, chains or molecules can stay where the learned potential left them, with forces under the limit, so the outer atoms' moves are unsure.", "The cut breaks no bond between nearest neighbours.", "The slab is bare and stoichiometric. A learned potential (PET-OMat) chose its cut and starting positions, from which r²SCAN+rVV10 relaxed it, with its middle held. A reconstruction may have been missed.", "The remaining notes are on the crystal's structure and ground state.", "The gap in r²SCAN+rVV10 is typically 20 to 30% too narrow, by our tests."], "structure": {"cell": {"a": 3.37, "b": 5.791, "c": 15.611}, "sites": [["Cu", "4a", 0, 0, 0], ["C", "8f", 0, 0.1842, 0.1767], ["N", "4c", 0, 0.2846, 0.25], ["N", "8f", 0, 0.1197, 0.1059]], "relaxed_in": "r²SCAN+rVV10", "starting_structure": "a calculated one from the Materials Cloud three-dimensional crystals database, as copied in the data set Massive Atomic Diversity", "slab": {"atoms": 72, "thickness_A": 17.5, "surface_cell": {"a": 3.35, "b": 15.61, "gamma": 90.0}}}, "values": {"surface_energy_J_per_m2": 0.18, "ionisation_energy_eV": 5.8, "electron_affinity_eV": 3.51, "ionisation_energy_hse06_eV": 6.56, "electron_affinity_hse06_eV": 3.16, "gap_at_face_eV": 2.29, "tensile_surface_stress_averaged_over_directions_N_per_m": 0.0, "outer_atoms_move_out_from_slab_middle_A": {"N": 0.05}}, "ground_state": {"method": "r²SCAN+rVV10", "program": "dft", "energy_above_hull_meV_per_atom": 346, "magnetic_order": "none"}, "run_times": {"this_property": ["The learned potential PET-OMat, first guess at the structure, which DFT may not use (12 atoms): 10 s on 4 vCPUs (AMD EPYC).", "The learned potential PET-OMat, screening and relaxations of candidate slabs, 3 runs (at most 128 atoms): from 95 s (1 face) to 9.2 min (13 faces) on 16 vCPUs (AMD EPYC), summing to 13 min.", "r²SCAN+rVV10 relaxation in a fixed cell, 6 runs (cell with vacuum): from 23 s (48 atoms, 10 k-points, 5 steps) to 46 s (72 atoms, 10 k-points, 4 steps) on 16 vCPUs (AMD EPYC), summing to 3.4 min.", "r²SCAN+rVV10 single point, 7 runs (cell with vacuum): from 12 s (84 atoms, 3 k-points) to 39 s (120 atoms, 8 k-points) on 16 vCPUs (AMD EPYC), summing to 2.8 min.", "r²SCAN+rVV10 single point, 5 runs: from 10 s (12 atoms, 108 k-points) to 23 s (48 atoms, 4 k-points, cell with vacuum) on 4 vCPUs (AMD EPYC), summing to 77 s.", "r²SCAN+rVV10 single point with band energies, 3 runs (cell with vacuum): from 47 s (72 atoms, 12 k-points, bands at 23 k-points) to 91 s (120 atoms, 8 k-points, bands at 18 k-points) on 16 vCPUs (AMD EPYC), summing to 3.3 min.", "r²SCAN+rVV10 single point with band energies (12 atoms, 60 k-points, bands at 1 k-point): 8 s on 4 vCPUs (AMD EPYC).", "HSE06 single point with band energies (12 atoms, 60 k-points, bands at 2 k-points): 9 s on 16 vCPUs (AMD EPYC).", "HSE06 single point, 3 runs (cell with vacuum): from 4.1 min (48 atoms, 4 k-points) to 21 min (84 atoms, 3 k-points) on 16 vCPUs (AMD EPYC), summing to 30 min.", "Together these used 14 vCPU-hours.", "These runs were for 3 cuts of its faces together."]}}